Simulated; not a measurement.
{"formula": "La3Zn7Ga4", "space_group": "C2/m", "property": "electric field gradients and quadrupole couplings", "method": {"name": "r²SCAN", "program": "dft", "known_error": "In our tests on 74 crystals, 83 quadrupole couplings of various elements lay typically 10% from the measured ones, and within 25% four times in five, though small ones can be far off."}, "notes": ["The gradients are for atoms at rest. Vzz is the tensor's principal value of largest size. A coupling is the size of eQVzz/h, for the isotope's tabulated quadrupole moment Q (Stone, IAEA, INDC(NDS)-0833, 2021). A site's number counts its element's sites in the structure's order."], "caution": "Some of these results are doubtful; see the notes after them.", "values": {"sites": {"La1": {"Vzz_1e21_V_per_m2": -6.54, "asymmetry": 0.92, "isotope": "139La", "quadrupole_coupling_size_MHz": 32.6, "highest_NQR_line_MHz": 6.34}, "La2": {"Vzz_1e21_V_per_m2": -5.53, "asymmetry": 0.88, "isotope": "139La", "quadrupole_coupling_size_MHz": 27.5, "highest_NQR_line_MHz": 5.41}, "Zn1": {"Vzz_1e21_V_per_m2": -2.1, "asymmetry": 0.29, "isotope": "67Zn", "quadrupole_coupling_size_MHz": 6.21, "highest_NQR_line_MHz": 1.83}, "Zn2": {"Vzz_1e21_V_per_m2": 3.64, "asymmetry": 0.76, "isotope": "67Zn", "quadrupole_coupling_size_MHz": 10.7, "highest_NQR_line_MHz": 2.96}, "Zn3": {"Vzz_1e21_V_per_m2": 1.65, "asymmetry": 0.44, "isotope": "67Zn", "quadrupole_coupling_size_MHz": 4.88, "highest_NQR_line_MHz": 1.41}, "Zn4": {"Vzz_1e21_V_per_m2": -2.1, "asymmetry": 0.85, "isotope": "67Zn", "quadrupole_coupling_size_MHz": 6.21, "highest_NQR_line_MHz": 1.68}, "Ga1": {"Vzz_1e21_V_per_m2": 7.55, "asymmetry": 1.0, "isotope": "69Ga", "quadrupole_coupling_size_MHz": 31.2, "highest_NQR_line_MHz": 18.0}, "Ga2": {"Vzz_1e21_V_per_m2": -2.33, "asymmetry": 0.22, "Vzz_axis": "along b", "isotope": "69Ga", "quadrupole_coupling_size_MHz": 9.65, "highest_NQR_line_MHz": 4.87}}}, "structure": {"cell": {"a": 16.203, "b": 4.426, "c": 9.37, "beta": 125.18}, "sites": [["La", "2a", 0, 0, 0], ["La", "4i", 0.3009, 0, 0.299], ["Zn", "2c", 0, 0, 0.5], ["Zn", "4i", 0.1466, 0, 0.8727], ["Zn", "4i", 0.3429, 0, 0.7026], ["Zn", "4i", 0.4998, 0, 0.3019], ["Ga", "4i", 0.143, 0, 0.4225], ["Ga", "4i", 0.3455, 0, 0.978]], "relaxed_in": "r²SCAN", "starting_structure": "a calculated one from the Alexandria database"}, "ground_state": {"method": "r²SCAN", "program": "dft", "energy_above_hull_meV_per_atom": 69, "magnetic_order": "none"}, "notes_on_the_results": {"notes": ["By Löwdin's projections, Ga1's p orbital along the axis of Vzz holds 0.89 electrons, and the two across it 1.01 each on average; Ga2's p orbital along the axis of Vzz holds 1.03 electrons, and the two across it 1.02 each on average. These counts move charge from anions to cations, so they compare only between sites with like neighbours, and to about 0.03 electron. In our tests an imbalance of under 0.2 electron followed the gradient poorly.", "At La1, La2, Zn1, Zn2, Zn3 and Zn4, a coarser mesh of k-points may change the gradient by up to a quarter, or by 0.04 × 10²¹ V/m² where it is small.", "Where the asymmetry is near 1, Vzz's sign and axis say little."]}, "run_times": {"this_property": ["r²SCAN single point with electric field gradients, 2 runs (14 atoms): 18 s (324 k-points) and 34 s (675 k-points) on 16 vCPUs (AMD EPYC).", "r²SCAN single point (14 atoms, 324 k-points): 26 s on 16 vCPUs (AMD EPYC).", "Together these used 21 vCPU-minutes."]}}